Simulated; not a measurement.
{"formula": "Rb2CuICl3", "space_group": "Aea2", "property": "refractive index and optical absorption", "method": {"name": "r²SCAN+rVV10 by independent particles, moved to HSE06's gap, without excitons, local fields, phonons or spin–orbit coupling", "program": "dft", "known_error": "We have no test on magnets, and in our tests on 54 other crystals with direct gaps over 1.2 eV, it missed the refractive index measured below the gap by 3% on average."}, "notes": ["The onsets share the error of HSE06's gap. In our tests on 44 magnetic insulators of 3d metals, HSE06 missed the measured gap, mostly an edge of absorption, by 0.7 eV on average, and was usually too wide.", "The remaining notes are on the crystal's structure and ground state.", "r²SCAN binds monovalent Cu in halides too weakly against divalent Cu and the metal, by 0.3 to 0.5 eV for each Cu atom in our tests against measurement. So it makes the real CuCl, CuBr and CuI unstable, and halides with less Cu too stable.", "Without a U, the gap in r²SCAN+rVV10 of a compound with moments on an open d shell can be several times too narrow.", "r²SCAN+rVV10 can choose the wrong magnetic order, or give one to a crystal that really has none."], "caution": "Some of these results are doubtful; see the notes after them.", "values": {"refractive_index_at_long_wavelengths": 1.86, "electronic_permittivity": 3.46, "refractive_index_at_589_nm": 2.02, "refractive_index_at_589_nm_by_polarisation": {"along a": 2.0, "along b": 2.0, "along c": 2.05}, "birefringence_at_long_wavelengths": 0.064, "birefringence_at_589_nm": 0.049, "abbe_number": null, "onset_of_direct_absorption_at_1_per_μm_eV": 2.47, "onset_above_band_gap_eV": 0.13, "onset_of_direct_absorption_at_10_per_μm_eV": 2.76, "direct_absorption_at_589_nm_per_μm": 0, "efficiency_of_an_ideal_solar_cell_0.5_μm_thick_by_direct_absorption_percent": 12.0}, "structure": {"cell": {"a": 7.209, "b": 7.209, "c": 16.455}, "sites": [["Rb", "4a", 0, 0, 0], ["Rb", "4a", 0, 0, 0.262], ["Cu", "4a", 0, 0, 0.6198], ["I", "4a", 0, 0, 0.7871], ["Cl", "4a", 0, 0, 0.4776], ["Cl", "8b", 0.2218, 0.2218, 0.6252]], "relaxed_in": "r²SCAN+rVV10", "starting_structure": "a calculated one, made by putting other elements into a structure from the Materials Project or the Crystallography Open Database and relaxing it with the learned potential PET-OMat"}, "ground_state": {"method": "r²SCAN+rVV10", "program": "dft", "energy_above_hull_meV_per_atom": 13, "magnetic_order": "antiferromagnetic", "kind_of_order_is_decided_in_this_method": false}, "notes_on_the_results": {"notes": ["Every transition is moved up by 1.40 eV, which makes the least direct gap 2.34 eV, as in HSE06. That is also its band gap.", "The transition across r²SCAN+rVV10's least direct gap is forbidden or nearly so: its Kane energy 2|p|²/m is under 0.01 eV. No transition at that point up to 3.0 eV higher has a mean Kane energy of 1 eV.", "The polarisations' onsets lie close together: their spread, from where one reaches 1 per μm to where all do, is 0.04 eV.", "Up to 9 eV, the mean ε₂, smoothed by 0.1 eV, has 6 peaks, of which the lowest in energy and the most prominent are 3.4 at 2.9 eV, 2.5 at 3.4 eV, 1.0 at 4.5 eV and 3.2 at 8.5 eV.", "The mean index rises by 0.1831 from 656 to 486 nm, for an Abbe number of 5.6, which doesn't count, since the crystal absorbs at or near those wavelengths.", "Sunlight (AM1.5G) offers 8.4 mA/cm² above the band gap of 2.34 eV, of which a film 500 nm thick on a mirror, with no reflection at its front, absorbs 6.4. With only the radiative loss of a perfect absorber with that gap, a film's efficiency would be 12.0%. That is as uncertain as the absorption near the edge.", "The shift exceeds the gap that it corrects, so the strength of the absorption near the edge is uncertain. Where that absorption is strong, the index is uncertain too, even at long wavelengths. In a magnet one shift for all transitions is crude, and those within an ion's own shell, which colour many such crystals, are missing. If p, d or f levels of I form a band edge, spin–orbit coupling mixes them, which can brighten a weak or forbidden transition, though not one that parity forbids.", "The remaining notes are on the crystal's structure and ground state.", "The magnetic order is undecided, since the lowest states are too close to rank with confidence.", "The gap depends on the order: in r²SCAN+rVV10 and on the same k-points, another state, with a net moment of 1.0 μB per formula unit, has a gap that is 0.08 eV narrower."]}, "run_times": {"this_property": ["HSE06 single point with band energies (28 atoms, 8 k-points, bands at 6 k-points, spin-polarised): 2.2 min on 32 vCPUs (Intel Xeon).", "r²SCAN+rVV10 single point with independent-particle optics (28 atoms, 48 k-points, 24-point k-mesh for the optics, 299 bands, k·p interpolation between the k-points, spin-polarised): 4.2 min on 16 vCPUs (Intel Xeon).", "r²SCAN+rVV10 single point with independent-particle optics (28 atoms, 48 k-points, 1 k-point for the optics, 45 empty bands, spin-polarised): 3.7 min on 16 vCPUs (Intel Xeon).", "Together these used 3.3 vCPU-hours."]}}